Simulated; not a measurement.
{"formula": "Sr2ScWO6", "space_group": "P-1", "property": "magnetic ordering temperature, exchange couplings and magnons", "method": {"name": "r²SCAN+U (U = 3 eV on W) fit to collinear orders' energies, with a classical Monte Carlo", "program": "The DFT code and UppASD 6.0.2", "known_error": "On oxides and fluorides with a U it was mostly too low, and came within a quarter of the measured ordering temperature for 7 of 9 in our first test but only 1 of 11 in a second, where it gave 0.1 to 2 times the measured one, and it was far too high for a ferromagnetic iodide."}, "notes": ["The couplings are from the energies of collinear orders, with the relaxed crystal held. 21 runs were made, in cells of up to 40 atoms. The k-meshes have 16 to 36 points.", "The magnons are from linear spin-wave theory without anisotropy.", "The Curie–Weiss temperature is much rougher than an ordering temperature, and can have the wrong sign where couplings compete.", "A coupling's neighbours are the number of such pairs that an atom of its first site has, on average.", "With the same couplings, quantum spins S would have mean-field and Curie–Weiss temperatures (S + 1)/S times as large as these classical ones.", "With a U the couplings and magnons may still be too strong. Classical spins order too low, which can hide that in the temperature.", "The values leave out spin–orbit coupling.", "The remaining notes are on the crystal's structure and ground state.", "The crystal's structure is within 0.1 Å of space group C2/m.", "The gap in r²SCAN+U may be too narrow, but a U on Mo or W can also open a gap in a crystal that is really a metal.", "The magnetic orders were compared without spin–orbit coupling, which is strong on W, and can change which is lowest.", "r²SCAN+U can choose the wrong magnetic order, or give one to a crystal that really has none.", "A U can give moments to a compound with one d electron that really has none, as it does the metal SrVO₃, and VO₂, whose ions really pair.", "With a U, an order of the d orbitals can distort a crystal far more than it really does."], "caution": "Some of these results are doubtful; see the notes after them.", "structure": {"cell": {"a": 5.655, "b": 5.661, "c": 5.661, "alpha": 119.35, "beta": 91.4, "gamma": 118.99}, "sites": [["Sr", "2i", 0.2424, 0.492, 0.7506], ["Sc", "1a", 0, 0, 0], ["W", "1f", 0.5, 0, 0.5], ["O", "2i", 0.2179, 0.9992, 0.7091], ["O", "2i", 0.2213, 0.5088, 0.22], ["O", "2i", 0.3267, 0.0613, 0.2598]], "relaxed_in": "r²SCAN+U (U = 3 eV on W)", "starting_structure": "a calculated one from the Open Quantum Materials Database"}, "values": {"neel_temperature_K": 48, "mean_field_temperature_K": 100, "curie_weiss_temperature_K": -97, "model_keeps_the_order": true, "magnon_bandwidth_meV": 53, "fastest_magnon_speed_km_per_s": 34, "slowest_magnon_speed_km_per_s": 1.7, "mean_spins_with_what_they_induce_μB": {"W": 1.0}, "chief_couplings": [{"pair": "W–W", "distance_Å": 5.66, "neighbours": 2, "spins": "parallel", "J_meV": 0.22}, {"pair": "W–W", "distance_Å": 5.66, "neighbours": 2, "spins": "opposed", "J_meV": 0.17}, {"pair": "W–W", "distance_Å": 5.72, "neighbours": 2, "spins": "opposed", "J_meV": -7.51}, {"pair": "W–W", "distance_Å": 5.74, "neighbours": 2, "spins": "opposed", "J_meV": -5.42}]}, "ground_state": {"method": "r²SCAN+U", "program": "dft", "energy_above_hull_meV_per_atom": 0, "magnetic_order": "antiferromagnetic"}, "notes_on_the_results": {"notes": ["They are fitted to E = −Σ J e·e over pairs of unit vectors, so a positive J favours parallel spins. There are 7 couplings, out to 7.9 Å, which take in those of longer bonds. Of the couplings, 3 are too small to tell from none, and taken as none. The fit misses the energies by 0.15 meV per spin, where those energies span 26 meV per spin.", "All of one atom's couplings add up to: W +25.9 meV. In such a sum each counts as positive where it favours this order. In the model, parallel spins lie 26 meV per spin above this order, with the structure held.", "In the model this order is stable against every small turn, so no spiral, canting or other order lies lower.", "In one direction its order has next to no stiffness, since its layers or chains are hardly coupled or since couplings cancel, and a lone layer or chain of such spins never quite orders. So the Monte Carlo's figure is only an estimate: the temperature at which the order spreads across the finite sample that was simulated, or across one of its layers. Whether and where the real crystal orders would depend on its anisotropy and on quantum fluctuations, which are left out.", "The remaining notes are on the crystal's structure and ground state.", "The crystal's relaxation began in space group Fm-3m with 10 atoms in the primitive cell, and didn't keep that symmetry.", "The lowest calculated mixture of competing phases rests on the fitted energy of W, with which that metal's compounds are usually off by 0.1 eV for each of its atoms, and seldom by over 0.3. Alloys and other metal-rich compounds of W are left out in r²SCAN+U, and one of them might lower the mixture."]}, "run_times": {"this_property": ["r²SCAN+U single point, 21 runs (spin-polarised): from 5 s (20 atoms, 36 k-points) to 74 s (40 atoms, 16 k-points) on 16 vCPUs, summing to 10 min.", "UppASD, classical Heisenberg Monte Carlo temperature scan with the model's ground state and spin waves (2 spins and 8 couplings per cell, supercells of some thousands of spins): 40 s on 16 vCPUs (AMD EPYC).", "Together these used 2.9 vCPU-hours."]}}